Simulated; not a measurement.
{"formula": "Ni3Bi2Se2", "space_group": "R-3m", "property": "plasma frequency and Fermi velocity", "method": {"name": "r²SCAN", "program": "The DFT code and BoltzTraP2 26.3.1", "known_error": "In our tests on 28 metals, its plasma frequencies missed the measured ones by 13% in the median and were mostly too high, most of all in the magnets Fe and FeSn, at 1.7 and 2.6 times the measured."}, "notes": ["BoltzTraP2 interpolated the bands from 189 irreducible k-points. The sums over the Fermi surface are at 300 K, without spin–orbit coupling. The plasma frequency is Drude's, unscreened. All electrons are taken to have one mean free path λ, which isn't calculated. Correlations that make electrons heavier are left out."], "caution": "The crystal's structure or ground state is in some doubt; see the notes after the results.", "structure": {"cell": {"a": 5.815, "c": 13.631}, "sites": [["Ni", "9d", 0.5, 0, 0.5], ["Bi", "3a", 0, 0, 0], ["Bi", "3b", 0, 0, 0.5], ["Se", "6c", 0, 0, 0.2794]], "relaxed_in": "r²SCAN", "starting_structure": "a calculated one from the Alexandria database"}, "values": {"plasma_frequency_eV": 4.62, "rms_fermi_velocity_1e5_m_per_s": 6.02, "resistivity_times_mean_free_path_1e-16_ohm_m2": 14.5, "lowest_plasma_frequency_eV": 4.55, "highest_plasma_frequency_eV": 4.65, "resistivity_times_mean_free_path_along_best_axis_1e-16_ohm_m2": 14.1, "resistivity_times_mean_free_path_along_worst_axis_1e-16_ohm_m2": 15.3}, "ground_state": {"method": "r²SCAN", "program": "dft", "energy_above_hull_meV_per_atom": 80, "magnetic_order": "none"}, "notes_on_the_results": {"notes": ["The plasma frequency is 4.65 eV in the ab plane and 4.55 along c, with a root mean square of 4.62. On their own k-mesh, these sums have 0.43 states per eV and atom at the Fermi level.", "The resistivity times λ is 14.1 × 10⁻¹⁶ Ω m² in the ab plane and 15.3 along c, with a harmonic mean of 14.5.", "The remaining notes are on the crystal's structure and ground state.", "The crystal lies 80 meV per atom above another structure of this formula, a measured one (COD 1524228) in space group C2/m.", "Spin–orbit coupling takes the ground state's density of states at the Fermi level from 0.44 to 0.54 per eV per atom."]}, "run_times": {"this_property": ["r²SCAN single point with band energies, 2 runs (7 atoms, 7×7×7 k-mesh): 21 s (bands at 65 k-points) and 54 s (bands at 189 k-points) on 4 vCPUs (Intel Xeon).", "r²SCAN single point with band energies (7 atoms, 7×7×7 k-mesh, bands at 320 k-points): 15 s on 16 vCPUs (Intel Xeon).", "BoltzTraP2, band interpolation and Boltzmann transport, 2 runs (7 atoms, 3 bands): 4 s (65 irreducible k-points) and 5 s (189 irreducible k-points) on 4 vCPUs (AMD EPYC).", "Together these used 9.6 vCPU-minutes."]}}